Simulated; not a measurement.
{"formula": "In2Cr3F8", "space_group": "P-1", "property": "dielectric response", "method": {"name": "r²SCAN+U+rVV10 (U = 1 eV on Cr) finite displacements for the vibrations and the Born charges, by forces and Berry phases, and HSE06 perturbation theory for the electronic permittivity, at 0 K, in its magnetic order", "program": "dft", "known_error": "In our tests of this method on magnetic insulators in which HSE06 gave a value, most of them with a U, the electronic permittivity was typically 5% from the measured one (12 crystals, whose mean errors reached 10%), and the static one typically 7% (15, many measured at room temperature, whose mean errors reached 21%), but no tested crystal was made of layers or chains."}, "notes": ["The indices and the reflectance, at normal incidence, hold well below the gap and above the vibrations, and the polarisability is by Clausius and Mossotti's relation. A single permittivity is a mean over directions, and the single index and the reflectance follow from the mean electronic permittivity. The principal indices are listed lowest first, and the birefringence is their spread.", "Tensors have x along a and y in the plane of a and b, and a Born tensor is that of the atom at its site's listed position, with a row for each direction of the field. An element's sites are numbered in the structure's order.", "The listed frequencies are harmonic, at Γ and transverse, with each degenerate set given once. Stability away from Γ wasn't calculated.", "The remaining notes are on the crystal's structure and ground state.", "In our tests on five chlorides and bromides, the gap in r²SCAN with a U was up to 1.5 eV too narrow. We have tested no fluoride, whose gap may be several eV too narrow.", "r²SCAN+U+rVV10 can choose the wrong magnetic order, or give one to a crystal that really has none."], "caution": "Some of these results are doubtful; see the notes after them.", "structure": {"cell": {"a": 5.44, "b": 5.856, "c": 7.681, "alpha": 66.29, "beta": 84.86, "gamma": 77.6}, "sites": [["In", "2i", 0.0996, 0.678, 0.5995], ["Cr", "1a", 0, 0, 0], ["Cr", "2i", 0.4672, 0.2513, 0.0614], ["F", "2i", 0.203, 0.8902, 0.8048], ["F", "2i", 0.1727, 0.3642, 0.9003], ["F", "2i", 0.3339, 0.8628, 0.1306], ["F", "2i", 0.2896, 0.3027, 0.2722]], "relaxed_in": "r²SCAN+U+rVV10 (U = 1 eV on Cr)", "starting_structure": "a calculated one from the Alexandria database"}, "values": {"static_permittivity": 7.49, "electronic_permittivity": 3.45, "ionic_permittivity": 4.04, "refractive_index": 1.86, "principal_refractive_indices": [1.682, 1.725, 2.133], "birefringence": 0.451, "reflectance_below_the_gap": 0.09, "electronic_polarisability_Å3_per_formula_unit": 23.5, "static_permittivity_tensor": [[6.13, 1.34, 0.36], [1.34, 9.28, -0.04], [0.36, -0.04, 7.06]], "electronic_permittivity_tensor": [[3.01, 0.4, 0.07], [0.4, 4.45, -0.01], [0.07, -0.01, 2.89]], "born_charges_e": [{"site": "In", "mean": 1.7, "tensor": [[1.53, -0.03, 0.08], [-0.07, 1.24, 0.04], [-0.26, 0.13, 2.33]]}, {"site": "Cr1", "mean": 2.31, "tensor": [[2.52, -0.08, 0.08], [-0.33, 2.52, 0.32], [-0.32, 0.09, 1.89]]}, {"site": "Cr2", "mean": 2.28, "tensor": [[2.62, -0.35, 0.06], [-0.22, 2.05, 0.5], [0.31, 0.32, 2.15]]}, {"site": "F1", "mean": -1.35, "tensor": [[-1.21, 0.02, -0.52], [0.27, -1.48, -0.71], [-0.4, -0.45, -1.35]]}, {"site": "F2", "mean": -1.28, "tensor": [[-1.24, -0.05, -0.6], [-0.23, -0.85, 0.6], [-0.36, 0.45, -1.74]]}, {"site": "F3", "mean": -1.23, "tensor": [[-1.31, 0.06, 0.05], [0.13, -1.49, -0.28], [0.06, -0.07, -0.9]]}, {"site": "F4", "mean": -1.27, "tensor": [[-1.65, 0.39, 0.88], [0.28, -0.72, -0.31], [0.82, -0.43, -1.43]]}], "infrared_active_frequencies_cm-1": [63, 75, 92, 123, 139, 170, 175, 178, 217, 226, 236, 267, 375, 416, 426, 452, 473, 513], "permittivity_that_each_adds": [0.51, 0.25, 0.27, 0.55, 0.16, 0.04, 0.04, 0.12, 0.49, 0.4, 0.22, 0.08, 0.01, 0.02, 0.19, 0.24, 0.21, 0.24], "other_optical_frequencies_cm-1": [44, 70, 85, 102, 118, 137, 156, 182, 196, 218, 239, 259, 308, 371, 416, 440, 470, 531], "highest_polar_longitudinal_frequency_cm-1": 594}, "ground_state": {"method": "r²SCAN+U+rVV10", "program": "dft", "energy_above_hull_meV_per_atom": 148, "magnetic_order": "antiferromagnetic"}, "notes_on_the_results": {"notes": ["Those differ slightly, which adds to the error of any difference between the runs, and can by itself fail a check.", "Perturbation theory here doesn't take r²SCAN with spin, so the electronic permittivity is HSE06's, on the same structure. The field's k-mesh was a little too coarse. So HSE06's response is corrected by half of the change that PBEsol+U shows from that mesh to a converged one, since HSE06's electronic permittivity changed by about that share in our tests. Uncorrected, the mean electronic permittivity is 3.41.", "Light that passes straight through the layers has indices of 1.706 and 2.133, which differ by 0.428.", "For a field straight across the layers the static permittivity is 7.06. Of the 4.04 that the ions add to the mean permittivity, 0.55 comes from the vibration at 123 cm⁻¹ (kinetic energy 42% In, 38% F and 20% Cr), 0.51 from that at 63 cm⁻¹ (49% In, 30% F and 21% Cr) and 0.49 from that at 217 cm⁻¹ (76% F and 22% Cr). The polar vibrations' mean frequency, weighted by what each adds and taken over inverse squares, is 119 cm⁻¹.", "The lowest optical vibration's kinetic energy is 77% In and 16% F, and the highest one's 75% F and 25% Cr.", "The structure's symmetry forbids piezoelectricity.", "For comparison, the crystal was relaxed again and calculated wholly in PBEsol, with a U of 2.8 eV on Cr, without dispersion forces. Its volume there is 9.6% larger. Its gap on the k-mesh is then 1.97 eV. That gives a mean electronic permittivity of 3.30 and a static one of 7.18, with the lowest vibration at 46 cm⁻¹. That relaxation, and any run in PBEsol with phonons or Berry phases, count in this record's times, but not in its values.", "The remaining notes are on the crystal's structure and ground state.", "The crystal's relaxation moved far from the starting structure.", "The lowest calculated mixture of competing phases rests on the fitted energy of Cr, with which that metal's compounds are usually off by 0.1 eV for each of its atoms, and seldom by over 0.3. Alloys and other metal-rich compounds of Cr are left out in r²SCAN+U+rVV10, and one of them might lower the mixture."]}, "run_times": {"this_property": ["r²SCAN+U+rVV10 finite-difference Γ-point phonons with their ground state (26 atoms, 40 k-points, spin-polarised): 25 min on 16 vCPUs (AMD EPYC).", "r²SCAN+U+rVV10 single point with Berry-phase polarisation, 40 runs (26 atoms, 80 k-points, spin-polarised): 43 to 86 s each on 16 vCPUs (AMD EPYC), summing to 44 min.", "HSE06 single point (26 atoms, 12 k-points, spin-polarised): 6.3 min on 16 vCPUs (AMD EPYC).", "HSE06 DFPT permittivity and Born charges with their ground state (26 atoms, 12 k-points, spin-polarised): 42 min on 32 vCPUs (AMD EPYC).", "PBEsol+U single point, 3 runs (26 atoms, spin-polarised): from 12 s (24 k-points) to 23 s (96 k-points) on 16 vCPUs (AMD EPYC), summing to 48 s.", "PBEsol+U search for the lowest filling of the orbitals (26 atoms, 8 k-points, spin-polarised, light settings): 15 s on 4 vCPUs (AMD EPYC).", "PBEsol+U single point with band energies, 5 runs (26 atoms, 96 k-points, spin-polarised): from 33 s (bands at 51 k-points) to 53 s (bands at 91 k-points) on 16 vCPUs (AMD EPYC), summing to 3.5 min.", "PBEsol+U DFPT permittivity and Born charges with their ground state (26 atoms, 12 k-points, spin-polarised): 2.9 min on 16 vCPUs (AMD EPYC).", "PBEsol+U DFPT permittivity and Born charges with their ground state (26 atoms, 40 k-points, further k-points of its own for the field's response, spin-polarised): 2.0 min on 16 vCPUs (AMD EPYC).", "PBEsol+U relaxation, 3 runs (26 atoms, spin-polarised): from 13 s (24 k-points, 2 steps) to 32 s (96 k-points, 2 steps) on 16 vCPUs (AMD EPYC), summing to 74 s.", "PBEsol+U DFPT Γ-point phonons, permittivity and Born charges with their ground state (26 atoms, 36 k-points, further k-points of its own for the field's response, spin-polarised): 6.1 min on 16 vCPUs (AMD EPYC).", "Together these used 47 vCPU-hours."]}}